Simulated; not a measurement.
{"material": "amorphous H₄₀Si₃₀N₂₀O₁₀ at 2.102 g/cm³", "nominal_atomic_percent": {"H": 40.0, "N": 20.0, "O": 10.0, "Si": 30.0}, "how_its_cells_were_made": "Learned potentials (NEPs) cooled 6 melts of about 140 atoms (starting temperature 3500 to 4000 K) at 7.7 to 33 K/ps, at the stated density. Of several coolings of each, the amorphous one of lowest energy was annealed by the learned potential PET-MAD. The amorphous ones were 6 from the NEP fitted to PBEsol. VASP, in r²SCAN+rVV10 without spin, then relaxed each glass's atoms at 0 K. Springs hindered gas molecules from forming while it was hot, and O from bonding to C or H. The density is an input. So fast a quench leaves far more dangling bonds than a real film has, and the composition may really crystallise or unmix.", "cell": "Number 3 of 6. One cell's values scatter about the glass's.", "atoms_in_the_cell": {"H": 56, "N": 28, "O": 14, "Si": 42}, "structure": {"method": "A learned potential's quench, last relaxed in r²SCAN+rVV10 by our DFT code.", "cubic_cell_side_angstrom": 11.353, "positions_angstrom": {"H": [[10.99, 5.37, 1.87], [6.24, 8.73, 6.58], [4.32, 4.6, 10.82], [9.96, 5.5, 10.49], [0.33, 10.83, 5.6], [7.71, 2.7, 1.12], [2.78, 3.42, 0.58], [4.48, 8.16, 8.0], [0.63, 5.74, 5.58], [10.05, 7.51, 6.16], [8.57, 8.5, 7.31], [5.57, 10.73, 2.89], [9.36, 4.33, 1.12], [11.16, 2.83, 0.27], [5.96, 0.42, 8.83], [6.68, 3.54, 2.95], [7.97, 1.69, 8.29], [1.23, 1.19, 5.85], [3.54, 1.66, 9.43], [9.23, 4.98, 7.73], [1.87, 10.6, 10.01], [5.93, 1.82, 6.62], [9.28, 9.72, 5.08], [9.66, 2.47, 1.62], [4.73, 7.02, 6.07], [1.66, 2.32, 10.18], [10.35, 3.51, 6.39], [4.67, 9.32, 4.91], [6.13, 4.63, 1.02], [4.26, 7.05, 2.94], [5.1, 4.68, 6.65], [10.29, 10.29, 8.1], [7.9, 5.91, 9.43], [1.6, 4.62, 10.51], [9.86, 7.51, 9.5], [2.95, 5.22, 5.99], [7.1, 3.94, 8.22], [5.31, 10.62, 6.9], [10.99, 3.26, 9.24], [7.95, 3.43, 5.94], [5.01, 9.23, 10.48], [8.55, 1.07, 5.85], [1.02, 3.12, 7.35], [6.66, 2.66, 10.27], [7.62, 10.85, 7.3], [1.23, 3.8, 2.29], [3.69, 10.94, 8.45], [8.55, 3.67, 10.33], [5.69, 8.15, 3.55], [5.3, 5.42, 8.8], [6.85, 1.82, 4.32], [2.99, 3.94, 8.84], [10.46, 1.29, 7.47], [5.24, 3.08, 8.54], [2.58, 7.01, 6.96], [0.77, 5.83, 8.56]], "N": [[4.26, 4.46, 2.46], [7.0, 6.34, 7.1], [9.41, 10.97, 0.77], [3.41, 2.36, 6.84], [10.96, 10.14, 3.02], [2.97, 1.93, 2.72], [0.99, 11.15, 0.9], [3.12, 6.55, 9.51], [5.77, 6.75, 10.96], [0.76, 7.09, 10.86], [1.61, 3.41, 4.79], [8.92, 0.63, 3.31], [0.23, 1.51, 3.07], [6.63, 0.36, 0.34], [6.03, 5.63, 4.38], [10.9, 0.75, 9.99], [10.34, 7.36, 3.61], [5.06, 2.14, 0.99], [6.92, 10.6, 4.78], [7.29, 6.82, 2.01], [7.81, 7.67, 4.72], [8.28, 9.37, 2.69], [4.72, 11.01, 2.4], [4.44, 0.59, 4.89], [9.71, 7.57, 0.84], [2.14, 10.92, 3.65], [7.43, 9.01, 0.14], [0.82, 7.82, 2.06]], "O": [[2.68, 8.97, 0.43], [9.2, 5.39, 5.07], [2.83, 6.36, 1.06], [1.15, 8.67, 4.73], [3.72, 0.0, 0.01], [10.96, 9.48, 10.55], [9.58, 3.14, 4.01], [8.22, 10.94, 9.71], [2.69, 10.17, 6.27], [4.92, 3.23, 4.75], [2.2, 5.84, 3.62], [2.12, 8.92, 8.48], [6.76, 8.37, 8.97], [1.22, 0.07, 8.01]], "Si": [[6.86, 5.84, 0.63], [9.93, 1.97, 2.96], [3.4, 5.94, 2.53], [1.78, 2.48, 6.25], [5.69, 5.9, 6.07], [3.59, 0.46, 3.42], [1.84, 5.11, 5.02], [8.84, 4.84, 11.19], [2.34, 10.51, 0.02], [6.2, 8.36, 10.48], [8.21, 8.19, 1.44], [7.8, 0.75, 4.61], [6.63, 2.13, 0.3], [5.53, 4.18, 3.61], [2.46, 10.4, 7.88], [9.4, 10.6, 2.44], [3.8, 2.76, 8.48], [10.6, 7.9, 10.72], [0.19, 8.57, 3.44], [0.81, 11.3, 2.62], [8.02, 9.33, 4.39], [6.65, 7.03, 3.61], [5.01, 0.4, 0.92], [0.18, 2.35, 10.28], [9.28, 3.84, 5.44], [1.83, 7.63, 0.75], [7.18, 8.03, 7.45], [3.11, 7.64, 8.17], [5.3, 10.54, 5.44], [3.76, 3.03, 1.61], [1.48, 2.69, 3.23], [10.98, 0.22, 8.35], [1.57, 10.2, 5.11], [7.4, 0.33, 8.5], [4.61, 5.82, 10.04], [4.71, 2.01, 5.79], [7.82, 5.23, 8.13], [9.39, 6.97, 4.96], [10.9, 10.95, 11.24], [10.75, 6.81, 2.02], [7.91, 10.67, 11.27], [1.52, 5.93, 9.84]]}}, "density": {"method": "It's an input.", "g_per_cm3": 2.1}, "pressure": {"method": "The static pressure at that density, in r²SCAN+rVV10 by our DFT code.", "known_error": "It was within 1.5 GPa of VASP's in 19 films. It depends on the quench, and isn't a prediction of a deposited film's stress.", "gpa": 3.6}, "thermal_conductivity": {"method": "Calculated by the harmonic theory of Allen and Feldman, in r²SCAN+rVV10 without spin, by our plane-wave PAW DFT code. That relaxed the cell's atoms again at its volume, to 0.003 eV/Å, and found its force constants by perturbation theory, at 500 eV and the k-point (¼, ¼, ¼). They were interpolated to 4×4×4 wavevectors, with the long-ranged forces of the Born charges. A mode's diffusivity sums its couplings to the others by the heat flux, and we gave that sum's delta function a Gaussian's standard deviation of 1.8 meV, which is four spacings of the lower half of the modes. The modes have Bose–Einstein statistics, and the structure is frozen at every temperature. Anharmonicity, the long free paths of sound waves, any electrons' heat and a film's interfaces are left out.", "known_error": "It failed its check, and can read far too low. For 17 films of silicon nitride, silicon and carbon at room temperature, it gave a median 0.7 of the measured value, and 0.4 to 1.0 for eight in ten. It told them apart no better than one constant does. Hydrogenated silicon came out at a third of the measured value, and a bulk diamond-like carbon at under a tenth. Three carbon films read 0.8 to 1.5 at room temperature, and 0.4 to 0.9 at 100 K.", "at_300_k_w_per_m_k": 0.595, "along_x_y_and_z_at_300_k_w_per_m_k": [0.69, 0.59, 0.504], "by_temperature_w_per_m_k": {"100 K": 0.297, "150 K": 0.404, "200 K": 0.481, "250 K": 0.543, "300 K": 0.595, "400 K": 0.673, "500 K": 0.726, "600 K": 0.762}}, "dielectric_response": {"method": "Perturbation theory in r²SCAN+rVV10 by our DFT code, on a shifted 2×2×2 mesh, with the ions' part from the harmonic modes at Γ. One soft mode can dominate that part in a cell.", "known_error": "These weren't checked against measurements, and defect levels in a quenched cell's gap can inflate them. In 16 cells the electronic constant was a median 7% above that of a method in VASP, and the static one 11%.", "electronic_dielectric_constant": 3.2, "static_dielectric_constant": 5.18, "mean_born_charges_e": {"H": -0.4, "N": -2.27, "O": -1.91, "Si": 2.68}}, "run_times": ["r²SCAN+rVV10 relaxation, perturbation theory with a field and Allen–Feldman sums in our DFT code (140 atoms): 1,414 s on 16 vCPUs (AMD EPYC)."]}